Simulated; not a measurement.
{"formula": "SrWO4", "space_group": "I4_1/a", "property": "core-level shift in X-ray photoemission", "of": {"line": "W 4f", "reference": "tungsten, in space group 229"}, "method": {"name": "r²SCAN without spin–orbit coupling, with a core electron taken out of one atom in a supercell of 96 atoms, and the valence electrons relaxed (ΔSCF). Our own script subtracts the reference crystal's result", "program": "VASP 6.6.1, with our DFT code and pydefect 0.10.1 for a charged supercell's images", "known_error": "In our tests on 16 lines of oxides with a gap, 11 shifts were 0.4 to 1.5 eV above the measured ones, by 1.1 on average, and the others, which were Ti's and those of the narrow-gap Bi₂O₂Se, were up to 0.8 below them."}, "notes": ["The hole leaves the supercell charged. The screening part includes a correction of +0.55 eV for its periodic images, with the electrons' permittivity of 3.3 to 3.4 that our DFT code gives in r²SCAN.", "Counted from the valence band's top, as the known error's measurements of such crystals are too, a shift tells as much of that top as of the atom's charge. Counted from the Fermi level, as most spectra are, the line would lie higher by up to that top's real distance from the conduction band. The top is r²SCAN's, whose error differs between kinds of state, so a small shift between two crystals with unlike tops may be the functional's.", "A positive shift is a higher binding energy than the reference's. The initial-state part is from the level's depth in the ground state, and the screening part is positive where the hole is screened less well than in the reference. Satellites, vibrations and surfaces are left out.", "The level's depth is from the crystal's own cell, and the screening part from two runs of the supercell with the same settings, with the hole and without. There the hole's atom is a species of its own, and the others may have softer PAW files.", "The reference was calculated at its measured structure.", "The remaining notes are on the crystal's structure and ground state.", "In a wide-gap oxide of Ti, V, Nb, Ta, Mo or W, the gap in r²SCAN is typically 0 to 15% below the measured edge of absorption, by our tests."], "structure": {"origin_choice": 2, "cell": {"a": 5.431, "c": 11.93}, "sites": [["Sr", "4a", 0, 0.25, 0.125], ["W", "4b", 0, 0.25, 0.625], ["O", "16f", 0.1411, 0.015, 0.7076]], "relaxed_in": "r²SCAN", "starting_structure": "a calculated one from the Materials Project"}, "values": {"binding_energy_from_the_valence_band_top_eV": 32.45, "binding_energy_shift_eV": 1.05, "initial_state_part_eV": -1.04, "screening_part_eV": 2.09, "counted_from": "the valence band's top", "reference_counted_from": "the Fermi level"}, "ground_state": {"method": "r²SCAN", "program": "our DFT code", "energy_above_hull_meV_per_atom": 0, "magnetic_order": "none"}, "run_times": {"this_property": ["Our DFT code, r²SCAN DFPT permittivity and Born charges with their ground state (12 atoms, 75 k-points, 75-point k-mesh for the density and further k-points of its own for the field's response): 7 s on 16 vCPUs (AMD EPYC).", "pydefect, image-charge correction: 2 s on 4 vCPUs (AMD EPYC).", "Its runs, timed or not, include those on its reference."]}}